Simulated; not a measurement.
{"title": "A matched pair for the selective deposition of Ru: Ru(tmm)(CO)₃, with Si(nPr)Cl₃ as the inhibitor, on Ru(0001) and on SiOCH", "precursor": "Ru(tmm)(CO)₃ [tricarbonyl(trimethylenemethane)ruthenium]", "inhibitor": "Si(nPr)Cl₃ [trichloro(propyl)silane]", "series": ["Selective deposition: Ru(tmm)(CO)₃ [tricarbonyl(trimethylenemethane)ruthenium], after each inhibitor, on two surfaces. The first is bare Ru(0001), and the second is methylated amorphous SiO₂ (a model of SiOCH), with 2.8 Si–CH₃ and 1.4 OH per nm²"], "method": "Plane-wave PAW DFT, on periodic slabs. Learned potentials quenched any glass and proposed the poses and paths, and r²SCAN+rVV10 refined the lowest, so it gives the structures, bond lengths and charges. The other functionals' energies are single points on those structures, with hybrids only where the slab has a gap. A lower pose or path may exist, and only a few sorts of first reaction were searched. On a layer those were up to three sorts at what is left of the surface, and one attack on the inhibitor.", "known_errors": "Such calculations failed our test of whether they predict a measured selectivity. A kinetic rule, which we fixed beforehand, turned their energies into a call of growth on one surface, on the other, or with no selectivity. It was right for 22 of 50 published cases (44%), where always saying “no selectivity” is right for 25. Of the 25 selective cases it got 6 and had 3 backwards, and it called 9 of the other 25 selective. Where all the functionals agreed it was right for 19 of 38. On 24 further cases it got 11, as does that same guess. This tests the slabs, the energies and that rule together, and says nothing of any one energy's accuracy. The simpler comparisons of rates that are given here weren't tested themselves, and neither they nor the methods' agreement should be read as a forecast of whether or where a film grows. Each surface is one small, ideal patch, which is taken to stay as it is. A rate is that of the most reactive site that was found, however scarce, so a face with few such sites can seem as reactive as one with many. Steps, grain boundaries, dirt, later reactions, the precursor's decomposition in the gas and the growth of nuclei are left out, so a ratio of first steps' rates isn't a film's selectivity. This method's transition states missed our check against measurements: r²SCAN+rVV10 put 18 of 19, mostly of small molecules on silicon and metals, lower against the gas than experiments do, and was off by 0.38 eV on average (76% of their mean size, or 3.7 decades in a rate at 250 °C), and rev-vdW-DF2 by 0.30 eV (59%). A second check judged r²SCAN+rVV10's mean errors by pass marks that we fixed beforehand. Its measurements are mostly of small molecules, and its desorptions mostly of weakly bound ones, near 200 K. The 55 free-energy barriers to desorption from metals were 22% off, mostly too high, which passes, but is no better than guessing one value for all (rev-vdW-DF2 was 30% off, mostly too low, and misses). Without Au and Ag r²SCAN+rVV10's error is 32%, which would miss. The 31 on bare oxides and graphite were 18% off, which passes (rev-vdW-DF2 was 29% off, and misses). The 20 prefactors of desorption were 1.5 decades off, mostly too high, which only just passes, but is no better than guessing one value for all. The 16 free-energy barriers to a first reaction on metals were 26% off, mostly too low, which misses (rev-vdW-DF2 was 26% off, mostly too low, and misses). The 14 free-energy barriers to a layer's decomposition on metals were 51% off, mostly too high, which misses, and is no better than guessing one value for all (rev-vdW-DF2 was 50% off, and misses). The worst was four times too high, in a perfect layer that left its fragments no free site, and 3 more layers gave no value. The 10 chances that a precursor reacts at a collision were 4.2 decades off, too high in 8, which misses, and is no better than guessing one value for all (rev-vdW-DF2 was 4.0 decades off, too high in 8, and misses). About half of those references are our estimates from the dose that saturates a face, whereas the calculation is for its best site. The 12 chances that H₂ or CH₄ reacts at a collision with a metal were 1.6 decades off, too high in 12, which passes (rev-vdW-DF2 was 1.0 decades off, too high in 10, and passes). The 43 full layers' densities were 27% off, which misses. On metals the outcome was right for 42 of 43 molecules that react on heating, and 18 of 27 that leave whole, which misses. Another 5 of its slowest cases hadn't ended. No rate was checked for a precursor of Mo, Ru or Hf, on a native oxide, or for any precursor on a layer. The SiOCH slab may not be in its lowest form. ", "definitions": "Energies are electronic ones, in eV, with no zero-point term. A binding energy, a top and a reaction energy count from the surface and the molecule apart, and are negative where they lie lower. A reaction's top is its highest saddle, or what stands in for one, and its products may lie higher still. Its barrier is that top above the whole molecule's bound state, as it's given. No barrier was searched between that state and the gas or a path's start, so the desorption barrier is taken as the binding's size. A reaction's values are those of the site where its path was followed, and its product may lie lower at another. A table of the fastest reaction's rates takes each method's own fastest at each temperature. But on a layer each reaction's way in from the gas was followed too, and gives the top where it's the harder step. A layer's loss counts from the intact layer, with any co-reactant apart. It's that of one of the better-held molecules, so a weaker one may go sooner, and the last ones later. A method that has no value for it is given r²SCAN+rVV10's in the fates. Those and the uptakes are a freshly dosed layer's, before any co-reactant. A star marks what is bound to the surface, and ·H a molecule or ligand that has taken up a hydrogen.", "rates": {"about": "Rates are by transition-state theory, from each named method's energies on r²SCAN+rVV10's structures, with a value for each temperature. The spread is the range of the methods' logarithms. rev-vdW-DF2 and optB88-vdW are close kin, so their agreement shows little. Gases are ideal, with their translation, rigid rotation, symmetry number and spin. Calculated vibrations are r²SCAN+rVV10's harmonic ones, of the whole molecule and of the surface's light atoms that it engages. A small imaginary one counts as real, and any under 50 cm⁻¹ is raised to that. Estimated vibrations come from a rule of ours, which turns a gas's rigid motions into soft vibrations and is fitted to calculated ones, so their prefactors are only typical ones. On 919 calculated states, most of them outside that fit, it misses the free energy's thermal part by 12% on average (about 13-fold in a rate at 280 °C), and by far more with bulky ligands, so it's shifted to match a like calculated state where there is one. For a bulky precursor that is bonded or reacting on an insulator's layer, that shift instead comes from fits of ours to how tightly its structure is held, made on about 4,000 calculated states. With each face left out in turn, they miss those states' thermal part by 5% on average (about threefold in a rate at 250 °C). They're less sure in the most crowded states, and at a top that is no saddle. On a conductor's layer the same fits are used, and are less sure, since they were made on insulators. They're corrected there by half of their mean miss on the clean face, for that precursor or else for others. Every site is taken to cover 0.2 nm², to match the calculated one, to ignore its neighbours and to trap each molecule that strikes it while it's empty. Desorption follows from that by detailed balance. “At once” marks a constant over kT/h, about 10¹³ s⁻¹, where this theory fails and no spread is given. A reaction's rate is how fast an unreacted site is converted for good, if that were its only reaction. A product can fall back until its by-product leaves, or until a further step uses it up, which is assumed to take a second. Only the time that a site spends unreacted is counted, so a rate can exceed that step's. A reaction with no barrier, whose product lies below the bound molecule, is taken straight from the gas, with no wait as that molecule, so its rate is an upper limit. An H atom that splits off an arriving molecule on a metal is assumed not to return. The rate includes the wait for a molecule, so it can't exceed the collisions, and methods that all reach that limit may still differ on the barrier. Tunnelling, other conformers and a weakly bound molecule's free gliding are left out, so the spread isn't the whole error. These are single steps on an ideal face, and not rates of growth.", "celsius": [150, 250, 350], "pressures_Pa": {"precursor": 10, "inhibitor": 100}}, "surfaces": {"Ru(0001)": {"is": "bare Ru(0001)", "work_function_eV": {"r²SCAN+rVV10": 5.15}}, "SiOCH": {"is": "methylated amorphous SiO₂ (a model of SiOCH), with 2.8 Si–CH₃ and 1.4 OH per nm²", "note": "This is one patch of 1.5 nm² of one glass, whose sites differ from each other and from other patches'. It has strained small rings, and hollows about 5 Å deep. Its methyls are all on top, where a real low-k film also has them inside, and often pores.", "slab's_band_edges_from_the_vacuum_eV": {"r²SCAN+rVV10": {"highest_filled": -7.73, "lowest_empty": -1.43}, "HSE06-D3(BJ)": {"highest_filled": -8.57, "lowest_empty": -1.24}}}}, "precursor_on_the_clean_surfaces": {"Ru(0001)": {"cell": "1.01 nm², 64 atoms before the gas, 3×3 k-points and 540 eV", "doubts": ["Some of these results are doubtful; see the notes after them."], "whole_molecule": {"held_by": "10 bonds between its C and the face's Ru, 3 bonds between its Ru and the face's Ru and 1 bond between its O and the face's Ru", "shortest_distances_Å": {"its C to the face's Ru": 2.0, "its Ru to the face's Ru": 2.66, "its O to the face's Ru": 2.19}, "its_most_stretched_bond": "Ru–C, by 61%", "bader_charge_of_the_bound_molecule_e": -1.39, "binding_energy_eV": {"r²SCAN+rVV10": -4.17, "rev-vdW-DF2": -3.54, "optB88-vdW": -3.2, "spread": "0.97 eV (23%)"}, "vibrations": "calculated", "desorption": {"log10_prefactor_per_second_at_250_C": 18.9, "log10_rate_constant_per_second": {"r²SCAN+rVV10": [-32.3, -22.5, -15.8], "rev-vdW-DF2": [-24.7, -16.3, -10.7], "optB88-vdW": [-20.7, -13.1, -8.0], "spread": [11.6, 9.4, 7.8]}}}, "fastest_reaction_by_r²SCAN+rVV10_at_250_C": {"equation": "Ru(tmm)(CO)₃ → C₇H₅O₃Ru* + H*, by C–H scission", "doubts": ["Its top is the highest structure on the lowest way through all that DFT's search calculated, and may be no true saddle.", "Some of these results are doubtful; see the notes after them."], "sort": "scission of one of its C–H bonds", "lengths_at_its_top_Å": {"C–H, parting": 1.57}, "bader_charge_of_the_gas's_atoms_at_its_end_e": -1.74, "barrier_eV": {"r²SCAN+rVV10": 0.26, "rev-vdW-DF2": 0.26, "optB88-vdW": 0.31, "spread": "0.05 eV (19%)"}, "top_eV": {"r²SCAN+rVV10": -3.91, "rev-vdW-DF2": -3.27, "optB88-vdW": -2.89, "spread": "1.02 eV (26%)"}, "reaction_energy_eV": {"r²SCAN+rVV10": -4.55, "rev-vdW-DF2": -3.88, "optB88-vdW": -3.49, "spread": "1.06 eV (23%)"}, "vibrations": "calculated", "log10_prefactor_per_second_at_250_C": 13.1, "notes_on_the_results": {"doubts": ["An approximate top stands in for its transition state, so its rate is rough."]}}, "log10_rate_of_the_fastest_reaction_per_site_per_second": {"r²SCAN+rVV10": [4.2, 4.2, 4.1], "rev-vdW-DF2": [4.2, 4.2, 4.1], "optB88-vdW": [4.2, 4.2, 4.1], "spread": [0.0, 0.0, 0.0]}, "other_reactions": [{"equation": "Ru(tmm)(CO)₃ → Ru(tmm)(CO)₂* + CO*", "doubts": ["Some of these results are doubtful; see the notes after them."], "r²SCAN+rVV10": {"top_eV": -3.94, "reaction_energy_eV": -4.26}, "notes_on_the_results": {"doubts": ["At 250 °C its product mostly falls back.", "Its top has no imaginary vibration among the atoms that were moved, so it's very flat, or needs more of the face to move.", "Its reaction energy is that of a lower form of the product, to which no way was calculated."]}}], "notes_on_the_results": {"doubts": ["The bound molecule has a bond far longer than in the gas (Ru–C, by 61%), so it's only loosely called whole. Its binding, and the barriers that count from it, are those of a molecule that has already opened or partly come apart."]}}, "SiOCH": {"cell": "1.45 nm², 109 atoms before the gas, 1×1 k-points and 540 eV", "whole_molecule": {"held_by": "1 hydrogen bond between its O and the face's H", "shortest_distances_Å": {"its O to the face's H": 2.1}, "bader_charge_of_the_bound_molecule_e": 0.0, "binding_energy_eV": {"r²SCAN+rVV10": -0.62, "rev-vdW-DF2": -0.55, "optB88-vdW": -0.78, "HSE06-D3(BJ)": -0.7, "ωB97M-V": -0.64, "spread": "0.23 eV (37%)"}, "vibrations": "calculated", "desorption": {"log10_prefactor_per_second_at_250_C": 17.4, "log10_rate_constant_per_second": {"r²SCAN+rVV10": [11.4, 12.6, "at once"], "rev-vdW-DF2": [12.3, "at once", "at once"], "optB88-vdW": [9.5, 11.0, 12.0], "HSE06-D3(BJ)": [10.5, 11.8, 12.7], "ωB97M-V": [11.2, 12.4, "at once"], "spread": [2.8, null, null]}}}, "fastest_reaction_by_r²SCAN+rVV10_at_250_C": {"equation": "O–H* + Ru(tmm)(CO)₃ → O–Ru(CO)₃(tmm·H)*", "doubts": ["Some of these results are doubtful; see the notes after them."], "sort": "addition of the face's O–H to its tmm ligand and its Ru", "lengths_at_its_top_Å": {"O–H, parting": 0.99, "H–C, forming": 1.87, "Ru–O, forming": 2.7}, "bader_charge_of_the_gas's_atoms_at_its_end_e": 0.73, "barrier_eV": {"r²SCAN+rVV10": 1.07, "rev-vdW-DF2": 1.01, "optB88-vdW": 1.0, "HSE06-D3(BJ)": 1.14, "ωB97M-V": 1.27, "spread": "0.27 eV (25%)"}, "top_eV": {"r²SCAN+rVV10": 0.46, "rev-vdW-DF2": 0.47, "optB88-vdW": 0.22, "HSE06-D3(BJ)": 0.44, "ωB97M-V": 0.63, "spread": "0.41 eV (89%)"}, "reaction_energy_eV": {"r²SCAN+rVV10": -0.94, "rev-vdW-DF2": -0.77, "optB88-vdW": -1.09, "HSE06-D3(BJ)": -0.95, "ωB97M-V": -1.05, "spread": "0.32 eV (34%)"}, "vibrations": "calculated", "log10_prefactor_per_second_at_250_C": 13.0, "notes_on_the_results": {"doubts": ["By r²SCAN+rVV10 at 250 °C its product mostly falls back, so its rate rests on the assumed further step, and would be higher if that is quicker.", "Its saddle is very loose, or another motion's.", "Its reaction energy is that of a lower form of the product, to which no way was calculated."]}}, "log10_rate_of_the_fastest_reaction_per_site_per_second": {"r²SCAN+rVV10": [-6.7, -6.1, -7.2], "rev-vdW-DF2": [-6.9, -7.6, -8.6], "optB88-vdW": [-4.0, -4.6, -6.1], "HSE06-D3(BJ)": [-6.5, -6.0, -7.2], "ωB97M-V": [-8.8, -7.3, -6.6], "spread": [4.8, 3.0, 2.5]}, "other_reactions": [{"equation": "Ru(tmm)(CO)₃ → Ru(tmm)(CO)₂* + CO", "r²SCAN+rVV10": {"top_eV": 1.2, "reaction_energy_with_the_by_product_in_the_gas_eV": 1.17}}]}}, "inhibitor_on_the_clean_surfaces": {"Ru(0001)": {"cell": "1.01 nm², 64 atoms before the gas, 3×3 k-points and 510 eV", "whole_molecule": {"held_by": "2 bonds between its Cl and the face's Ru", "shortest_distances_Å": {"its Cl to the face's Ru": 2.6}, "bader_charge_of_the_bound_molecule_e": -0.05, "binding_energy_eV": {"r²SCAN+rVV10": -1.11, "rev-vdW-DF2": -0.83, "optB88-vdW": -0.91, "spread": "0.28 eV (25%)"}, "vibrations": "calculated", "desorption": {"log10_prefactor_per_second_at_250_C": 17.7, "log10_rate_constant_per_second": {"r²SCAN+rVV10": [5.3, 7.7, 9.3], "rev-vdW-DF2": [8.6, 10.4, 11.5], "optB88-vdW": [7.6, 9.5, 10.8], "spread": [3.3, 2.7, 2.2]}}}, "fastest_reaction_by_r²SCAN+rVV10_at_250_C": {"equation": "Si(nPr)Cl₃ → SiC₃H₇Cl* + Cl* + Cl*, in which further bonds part too", "doubts": ["Some of these results are doubtful; see the notes after them."], "sort": "scission of its Si–Cl bond", "lengths_at_its_top_Å": {"Si–Cl, parting": 2.14}, "bader_charge_of_the_gas's_atoms_at_its_end_e": -0.69, "barrier_eV": {"r²SCAN+rVV10": 0.38, "rev-vdW-DF2": 0.38, "optB88-vdW": 0.45, "spread": "0.07 eV (18%)"}, "top_eV": {"r²SCAN+rVV10": -0.73, "rev-vdW-DF2": -0.45, "optB88-vdW": -0.46, "spread": "0.28 eV (38%)"}, "reaction_energy_eV": {"r²SCAN+rVV10": -4.07, "rev-vdW-DF2": -3.61, "optB88-vdW": -3.47, "spread": "0.60 eV (15%)"}, "vibrations": "calculated", "log10_prefactor_per_second_at_250_C": 12.4, "notes_on_the_results": {"doubts": ["Bonds other than its own changed too, and the energies include that.", "Its reaction energy is that of a lower form of the product, to which no way was calculated."]}}, "log10_rate_of_the_fastest_reaction_per_site_per_second": {"r²SCAN+rVV10": [5.3, 5.2, 5.0], "rev-vdW-DF2": [4.8, 3.9, 3.2], "optB88-vdW": [4.8, 4.0, 3.3], "spread": [0.5, 1.3, 1.8]}, "other_reactions": [{"equation": "Si(nPr)Cl₃ → SiC₃H₇* + Cl* + Cl* + Cl*", "doubts": ["Some of these results are doubtful; see the notes after them."], "r²SCAN+rVV10": {"top_eV": -0.46, "reaction_energy_eV": -4.7}, "notes_on_the_results": {"doubts": ["Its reaction energy is that of a lower form of the product, to which no way was calculated."]}}]}, "SiOCH": {"cell": "1.45 nm², 109 atoms before the gas, 1×1 k-points and 540 eV", "whole_molecule": {"held_by": "1 hydrogen bond between its Cl and the face's H", "shortest_distances_Å": {"its Cl to the face's H": 2.34}, "bader_charge_of_the_bound_molecule_e": 0.02, "binding_energy_eV": {"r²SCAN+rVV10": -0.64, "rev-vdW-DF2": -0.63, "optB88-vdW": -0.89, "HSE06-D3(BJ)": -0.81, "ωB97M-V": -0.71, "spread": "0.26 eV (41%)"}, "vibrations": "calculated", "desorption": {"log10_prefactor_per_second_at_250_C": 17.4, "log10_rate_constant_per_second": {"r²SCAN+rVV10": [11.1, 12.3, 13.1], "rev-vdW-DF2": [11.2, 12.4, "at once"], "optB88-vdW": [8.1, 9.9, 11.0], "HSE06-D3(BJ)": [9.1, 10.7, 11.7], "ωB97M-V": [10.3, 11.6, 12.5], "spread": [3.1, 2.5, null]}}}, "fastest_reaction_by_r²SCAN+rVV10_at_250_C": {"equation": "O–H* + Si(nPr)Cl₃ → O–Si(nPr)Cl₂* + HCl", "sort": "exchange of its Cl with the face's O–H", "lengths_at_its_top_Å": {"O–H, parting": 0.98, "Si–Cl, parting": 2.23, "H–Cl, forming": 2.16, "Si–O, forming": 1.92}, "barrier_eV": {"r²SCAN+rVV10": 1.07, "rev-vdW-DF2": 1.08, "optB88-vdW": 1.16, "HSE06-D3(BJ)": 1.13, "ωB97M-V": 1.09, "spread": "0.09 eV (8%)"}, "top_eV": {"r²SCAN+rVV10": 0.43, "rev-vdW-DF2": 0.45, "optB88-vdW": 0.27, "HSE06-D3(BJ)": 0.33, "ωB97M-V": 0.39, "spread": "0.18 eV (42%)"}, "reaction_energy_with_the_by_product_in_the_gas_eV": {"r²SCAN+rVV10": -0.58, "rev-vdW-DF2": -0.53, "optB88-vdW": -0.72, "HSE06-D3(BJ)": -0.67, "ωB97M-V": -0.66, "spread": "0.19 eV (33%)"}, "desorption_barrier_of_the_by_product_eV": {"r²SCAN+rVV10": 0.3, "rev-vdW-DF2": 0.28, "optB88-vdW": 0.37, "HSE06-D3(BJ)": 0.32, "ωB97M-V": 0.31, "spread": "0.09 eV (30%)"}, "vibrations": "calculated", "log10_prefactor_per_second_at_250_C": 11.0}, "log10_rate_of_the_fastest_reaction_per_site_per_second": {"r²SCAN+rVV10": [-7.4, -6.2, -5.4], "rev-vdW-DF2": [-7.7, -6.5, -5.7], "optB88-vdW": [-5.5, -4.7, -4.1], "HSE06-D3(BJ)": [-6.2, -5.3, -4.6], "ωB97M-V": [-6.9, -5.8, -5.1], "spread": [2.2, 1.8, 1.6]}}}, "inhibitor_layers": {"Ru(0001)": {"form": "a layer of SiC₃H₇Cl and Cl from Si(nPr)Cl₃, held by Si–Ru and Cl–Ru bonds (Si(nPr)Cl₃ → SiC₃H₇Cl* + 2 Cl*)", "doubts": ["Some of these results are doubtful; see the notes after them."], "molecules_in_the_cell": 2, "molecules_per_nm2": 1.3, "height_Å": 5.3, "bonds_to_the_face_of_its_largest_fragment": {"Si–Ru": {"for_each_molecule": 2.0, "mean_Å": 2.35}, "Cl–Ru": {"for_each_molecule": 1.0, "mean_Å": 2.51}}, "share_of_the_face_hidden_from_above": 0.64, "widest_opening_from_above_Å": 4.7, "widest_opening_with_one_missing_Å": 6.9, "energy_of_adding_the_first_eV": {"r²SCAN+rVV10": -4.3, "rev-vdW-DF2": -3.79, "optB88-vdW": -3.65, "spread": "0.65 eV (15%)"}, "loss_by_heat": {"equation": "C₃H₇ClSi* → C₃H₇* + ClSi*", "doubts": ["Some of these results are doubtful; see the notes after them."], "top_eV": {"r²SCAN+rVV10": 0.76, "rev-vdW-DF2": 0.72, "optB88-vdW": 0.77, "spread": "0.05 eV (7%)"}, "reaction_energy_eV": {"r²SCAN+rVV10": 0.27, "rev-vdW-DF2": 0.27, "optB88-vdW": 0.35, "spread": "0.08 eV (30%)"}, "vibrations": "estimated", "log10_rate_of_crossing_its_top_per_molecule_per_second": {"r²SCAN+rVV10": [3.9, 5.7, 7.0], "rev-vdW-DF2": [4.4, 6.1, 7.3], "optB88-vdW": [3.8, 5.7, 6.9], "spread": [0.6, 0.4, 0.4]}, "notes_on_the_results": {"doubts": ["By r²SCAN+rVV10 at 250 °C its product mostly falls back, so its rate of crossing is an upper limit on its decomposing by this path.", "A stretch of its way has no located saddle, and a higher one may lie there.", "Its top has no imaginary vibration among the atoms that were moved, so it's very flat, or needs more of the face to move.", "In C₃H₇ClSi* → C₃H₇* + ClSi* nothing was followed to the gas. Its products lie where the path ended, which may be far above their lowest places. So the molecule may decompose nearly as fast as it crosses that top."]}}, "notes_on_the_results": {"doubts": ["A lone molecule's first product reacted further as DFT relaxed it, and the layer is of what it became. In a crowded layer that might not happen."]}}, "SiOCH": {"form": "a layer of SiC₃H₇Cl₂ from Si(nPr)Cl₃, held by Si–O bonds, in place of some of the face's H (Si(nPr)Cl₃ + H* → SiC₃H₇Cl₂* + HCl)", "doubts": ["Some of these results are doubtful; see the notes after them."], "molecules_in_the_cell": 1, "molecules_per_nm2": 0.7, "height_Å": 2.6, "bonds_to_the_face": {"Si–O": {"for_each_molecule": 1.0, "mean_Å": 1.61}}, "share_of_the_face_hidden_from_above": 0.27, "widest_opening_from_above_Å": 8.5, "face's_protons_left_in_the_cell": {"O–H": 1}, "energy_of_adding_the_first_eV": {"r²SCAN+rVV10": -0.67, "rev-vdW-DF2": -0.62, "optB88-vdW": -0.88, "HSE06-D3(BJ)": -0.8, "ωB97M-V": -0.78, "spread": "0.26 eV (39%)"}, "notes_on_the_results": {"doubts": ["By r²SCAN+rVV10 this form wouldn't be taken up in 100 s at 100 Pa and then stay for a second, between 100 and 300 °C, so the layer may not form.", "The layer that we call full hides 27% of the face, not counting the face's own groups, and has an opening 8.5 Å wide. Molecules in another form might fill that."]}}}, "precursor_on_a_full_layer": {"Ru(0001)": {"note": "These take the layer as given, though r²SCAN+rVV10 doesn't show it to stay at 150 or 250 or 350 °C.", "cell": "1.57 nm², with 128 atoms in the slab and its layer, 2×2 k-points and a cutoff of 540 eV", "doubts": ["Some of these results are doubtful; see the notes after them."], "not_searched": ["No further reaction was searched, since in the learned potential the precursor reacts freely with the face itself."], "whole_molecule": {"held_by": "bonding of its C to the face's Ru", "shortest_distances_Å": {"its C to the face's Ru": 2.4}, "height_of_its_Ru_above_the_undisturbed_layer's_highest_heavy_atom_Å": -1.6, "bader_charge_of_the_bound_molecule_e": -0.06, "binding_energy_eV": {"r²SCAN+rVV10": -1.41, "rev-vdW-DF2": -1.09, "optB88-vdW": -1.16, "spread": "0.32 eV (23%)"}, "vibrations": "estimated", "desorption": {"log10_prefactor_per_second_at_250_C": 17.6, "log10_rate_constant_per_second": {"r²SCAN+rVV10": [1.1, 4.3, 6.4], "rev-vdW-DF2": [4.9, 7.3, 9.0], "optB88-vdW": [4.0, 6.6, 8.4], "spread": [3.8, 3.0, 2.6]}}}, "fastest_reaction_by_r²SCAN+rVV10_at_250_C": {"equation": "Ru(tmm)(CO)₃ → Ru(tmm)(CO)₂* + CO*", "doubts": ["Some of these results are doubtful; see the notes after them."], "sort": "scission of its Ru–CO bond", "lengths_at_its_top_Å": {"Ru–C, parting": 2.75}, "barrier_eV": "Its top lies below the bound state that is given.", "top_eV": {"r²SCAN+rVV10": -3.23, "rev-vdW-DF2": -2.75, "optB88-vdW": -2.68, "spread": "0.55 eV (17%)"}, "reaction_energy_eV": {"r²SCAN+rVV10": -3.47, "rev-vdW-DF2": -3.03, "optB88-vdW": -3.01, "spread": "0.46 eV (13%)"}, "vibrations": "estimated", "notes_on_the_results": {"doubts": ["Its own way in had a hump, which isn't counted, since in the learned potential another pose gets to the face more easily. No path between the two was searched.", "The search moved inhibitors by up to 1.7 Å across the face, and the energies include that. No barrier to those moves was calculated, so the layer may block more than this shows."]}}, "log10_rate_of_the_fastest_reaction_per_site_per_second": {"r²SCAN+rVV10": [4.2, 4.2, 4.1], "rev-vdW-DF2": [4.2, 4.2, 4.1], "optB88-vdW": [4.2, 4.2, 4.1], "spread": [0.0, 0.0, 0.0]}, "other_reactions": [{"equation": "Ru(tmm)(CO)₃ → its products* (Ru–C parted)", "doubts": ["Some of these results are doubtful; see the notes after them."], "r²SCAN+rVV10": {"reaction_energy_eV": -3.53}, "notes_on_the_results": {"doubts": ["No barrier was found.", "That nothing hinders its way from the gas is the learned potential's finding alone.", "The search moved inhibitors by up to 1.7 Å across the face, and the energies include that. No barrier to those moves was calculated, so the layer may block more than this shows."]}}], "notes_on_the_results": {"doubts": ["The search moved inhibitors by up to 1.6 Å across the face, and the energies include that. No barrier to those moves was calculated, so the layer may block more than this shows."]}}, "SiOCH": "It wasn't calculated, since this layer isn't shown to stay at any of these temperatures, by any of the methods."}, "precursor_on_a_layer_with_one_molecule_missing": {"Ru(0001)": {"note": "These take the layer as given, though r²SCAN+rVV10 doesn't show it to stay at 150 or 250 or 350 °C.", "cell": "1.57 nm², with 114 atoms in the slab and its layer, 2×2 k-points and a cutoff of 540 eV", "not_searched": ["No further reaction was searched, since in the learned potential the precursor reacts freely with the face itself."], "whole_molecule": {"held_by": "bonding of its C to the face's Ru, bonding of its Ru to the face's Ru and bonding of its O to the face's Ru", "shortest_distances_Å": {"its Ru to the face's Ru": 2.66, "its C to the face's Ru": 1.97}, "height_of_its_Ru_above_the_undisturbed_layer's_highest_heavy_atom_Å": -1.2, "bader_charge_of_the_bound_molecule_e": -1.07, "binding_energy_eV": {"r²SCAN+rVV10": -3.81, "rev-vdW-DF2": -3.24, "optB88-vdW": -3.07, "spread": "0.74 eV (19%)"}, "vibrations": "estimated", "desorption": {"log10_prefactor_per_second_at_250_C": 18.8, "log10_rate_constant_per_second": {"r²SCAN+rVV10": [-26.3, -17.6, -11.8], "rev-vdW-DF2": [-19.6, -12.2, -7.3], "optB88-vdW": [-17.6, -10.6, -5.9], "spread": [8.7, 7.0, 5.9]}}}, "fastest_reaction_by_r²SCAN+rVV10_at_250_C": {"equation": "Ru(tmm)(CO)₃ → Ru(tmm)(CO)₂* + CO*", "doubts": ["Some of these results are doubtful; see the notes after them."], "sort": "scission of its Ru–CO bond", "lengths_at_its_top_Å": {"Ru–C, parting": 2.51}, "barrier_eV": "Its top lies below the bound state that is given.", "top_eV": {"r²SCAN+rVV10": -3.82, "rev-vdW-DF2": -3.26, "optB88-vdW": -3.2, "spread": "0.62 eV (16%)"}, "reaction_energy_eV": {"r²SCAN+rVV10": -3.94, "rev-vdW-DF2": -3.43, "optB88-vdW": -3.38, "spread": "0.56 eV (14%)"}, "vibrations": "estimated", "log10_prefactor_per_second_at_250_C": 12.4, "notes_on_the_results": {"doubts": ["By r²SCAN+rVV10 at 250 °C its product mostly falls back, so its rate rests on the assumed further step, and would be higher if that is quicker, as when its parts move apart on the metal or one of them desorbs.", "The search moved inhibitors by up to 2.8 Å across the face, and the energies include that. No barrier to those moves was calculated, so the layer may block more than this shows."]}}, "log10_rate_of_the_fastest_reaction_per_site_per_second": {"r²SCAN+rVV10": [2.1, 1.8, 1.6], "rev-vdW-DF2": [2.8, 2.4, 2.1], "optB88-vdW": [3.9, 3.5, 3.1], "spread": [1.8, 1.7, 1.5]}}, "SiOCH": "It wasn't calculated, since this layer isn't shown to stay at any of these temperatures, by any of the methods."}, "comparison": {"about": "These are calculated steps on ideal slabs, and no forecast of whether or where a film grows, even where the methods agree. A rule that we built on such steps called 22 of 50 published cases of selective deposition rightly (44%), where always saying “no selectivity” gets 25. What follows comes from the same states as the rates above. The precursor's uptake is how often an empty site gains it for at least a second. Where the bound molecule stays that long, every collision is assumed to count, less any that a calculated saddle before that state turns back. Otherwise it's the collisions times the chance of its likeliest reaction that leaves its central atom there. It has a range where a product can fall back or carry that atom off, or where the whole molecule, if it ignored its neighbours, would fill most sites but leaves within a second, as the further step that uses that state up takes a second or no time. Where r²SCAN+rVV10 has a by-product leave within that second, its calculated exit is the further step, and gives no range. By our own criterion the inhibitor stays where a lone molecule takes the layer's form within 100 s at 100 Pa, and then can't return to the gas within a second. A form that loses an H to a metal, or an acidic one to a bare metallic nitride's N or a metal's adsorbed O (whose hop to the metal is assumed), stays instead unless it's over 0.2 eV uphill in free energy, with that H adsorbed or gone as H₂ at 0.1 Pa, and always where we lack the H's energy. The layer is then taken to be complete, unless heat removes one of its molecules, or takes one over the top of a scission on a metal (other than a β hydrogen's), within a second, which may only thin it, and the precursor then has no rate. Nor has it where a form that wouldn't last crosses such a top, or loses one of two fragments other than H, sooner than it returns to the gas. Otherwise, where no form stays the surface is taken to be clean, though a few molecules may still break there, and where only another form does, whose layer wasn't calculated, the precursor has no rate. A layer is full by our own cut-off on what a further molecule gains, and a missing molecule's site is as it was before the inhibitor came. Further bonds, cross-links and reactions of a molecule's leftover ligands are left out, and only a few sorts of loss were searched. A form that has given off a by-product is assumed not to return, though on a hydroxylated oxide it might, by taking a neighbouring OH's proton.", "the_inhibitor's_fate": {"Ru(0001)": {"r²SCAN+rVV10": ["thins or decomposes", "thins or decomposes", "thins or decomposes"], "rev-vdW-DF2": ["thins or decomposes", "thins or decomposes", "thins or decomposes"], "optB88-vdW": ["thins or decomposes", "thins or decomposes", "thins or decomposes"]}, "SiOCH": {"r²SCAN+rVV10": ["reacts too slowly to stay", "reacts too slowly to stay", "reacts too slowly to stay"], "rev-vdW-DF2": ["reacts too slowly to stay", "reacts too slowly to stay", "reacts too slowly to stay"], "optB88-vdW": ["reacts too slowly to stay", "reacts too slowly to stay", "reacts too slowly to stay"], "HSE06-D3(BJ)": ["reacts too slowly to stay", "reacts too slowly to stay", "reacts too slowly to stay"], "ωB97M-V": ["reacts too slowly to stay", "reacts too slowly to stay", "reacts too slowly to stay"]}}, "log10_of_the_precursor's_uptake_on_Ru(0001)_over_that_on_SiOCH": {"without the inhibitor": {"r²SCAN+rVV10": [11.0, 10.3, "8.9 to 11.4"], "rev-vdW-DF2": [11.2, "9.9 to 11.8", "9.0 to 12.7"], "optB88-vdW": [8.2, "7.5 to 8.8", "7.0 to 10.2"], "spread": [3.0, 3.0, 2.5]}}, "at_250_C": {"the inhibitor": "By r²SCAN+rVV10, on Ru(0001) the inhibitor thins or decomposes, and on SiOCH it reacts too slowly to stay. On Ru(0001) heat breaks up a better-held molecule of the layer in very roughly 10^-6 s (C₃H₇ClSi* → C₃H₇* + ClSi*, +0.3 eV), though its fragments may rejoin. What that leaves can differ from the calculated gap. On Ru(0001) the layer is of what a lone molecule went on to become (Si(nPr)Cl₃ → SiC₃H₇Cl* + 2 Cl*) after scission of its Si–Cl bond, which might not happen in a crowd.", "without the inhibitor": "By r²SCAN+rVV10, on Ru(0001) the precursor binds by 4.2 eV and stays, and is assumed to be taken up at every collision, which is an upper limit, as any barrier on its way in is left out. On Ru(0001) its bound state already has a bond far longer than in the gas, and so is partly reacted. On SiOCH the precursor is taken up by reacting (O–H* + Ru(tmm)(CO)₃ → O–Ru(CO)₃(tmm·H)*), at about 10^-6 s⁻¹. On SiOCH that reaction may have an easier way than the one that is given, so the rate may be too low. Its calculated uptake is at least tenfold faster on Ru(0001) by all 3 methods."}}, "run_times": {"about": "Measured hours of all the calculations that this pair draws on, most of which other records share. A card is a GPU.", "programs": ["dft", "dft", "PET-MAD-S 1.6.0", "simple-dftd3 1.7"], "r²SCAN+rVV10": {"core_hours": 926.89}, "rev-vdW-DF2": {"core_hours": 185.22}, "optB88-vdW": {"core_hours": 163.27}, "HSE06-D3(BJ)": {"core_hours": 2.17, "card_hours": 0.09}, "ωB97M-V": {"core_hours": 5.43, "card_hours": 0.17}, "searches, and other runs": {"core_hours": 315.3, "card_hours": 0.18}}}